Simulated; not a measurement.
{"formula": "Cu3GaAl2Se6", "space_group": "C2", "property": "Seebeck coefficient against doping and temperature", "of": {"carriers": "electrons"}, "method": {"name": "Boltzmann equation at a constant relaxation time, on HSE06's bands with spin–orbit coupling, as our own script fitted them to its levels and r²SCAN's", "program": "The DFT code and BoltzTraP2 26.3.1", "known_error": "In our only tests with gaps over 1 eV in r²SCAN, on three oxides and TiCoSb, whose gaps reach 2.2 eV, it fell short of all 14 measured coefficients, typically by a third. Our checks add no k-points between the lines that a note describes, so a value can occasionally be off by several times what they show, above all where many bands cross near an edge, as in a supercell."}, "notes": ["Each mass is that of one parabolic band with as many electrons and the same conductivity or Seebeck coefficient.", "The values without an axis are for grains of all orientations side by side. In so low a symmetry the axes are the conductivity's principal ones, which are found anew at each doping and temperature.", "While one sign of carrier conducts, the coefficient depends on how the relaxation time changes with energy, and not on its length. The second set of values has scattering in proportion to the density of states, which in doped crystals missed measurements by more, nearly always falling short, and sometimes had the wrong sign.", "The highest power factor is sought among the dopings of 10¹⁷ to 10²¹ per cm³ that give the coefficient the carriers' own sign, and leave the Fermi level within 0.5 eV of the gap.", "Doping only moves the Fermi level in the static crystal's bands, which is crude at 10²¹ per cm³. Phonon drag and polarons are left out, and whether the crystal can be so doped or so heated isn't calculated.", "The remaining notes are on the crystal's structure and ground state.", "r²SCAN puts Cu's and Ag's filled d levels too high, so such a compound's gap is typically 0.6 to 1.1 eV too narrow, and can close."], "caution": "Some of these results are doubtful; see the notes after them.", "structure": {"cell": {"a": 7.919, "b": 11.061, "c": 12.521, "beta": 108.43}, "sites": [["Cu", "2a", 0, 0, 0], ["Cu", "2b", 0, 0.2517, 0.5], ["Cu", "4c", 0.1665, 0.5008, 0.3336], ["Cu", "4c", 0.1666, 0.75, 0.8328], ["Ga", "4c", 0.1668, 0.2505, 0.8337], ["Al", "2a", 0, 0.5005, 0], ["Al", "2b", 0, 0.7507, 0.5], ["Al", "4c", 0.1669, 1.0006, 0.3334], ["Se", "4c", 0.0822, 0.6245, 0.1665], ["Se", "4c", 0.0814, 0.8758, 0.6656], ["Se", "4c", 0.0834, 0.3765, 0.6662], ["Se", "4c", 0.0845, 0.1244, 0.1669], ["Se", "4c", 0.25, 0.3762, 0.0013], ["Se", "4c", 0.2495, 0.626, 0.5011]], "relaxed_in": "r²SCAN", "starting_structure": "a guess, made by putting other elements into another crystal's structure, and relaxing or resizing it with learned potentials"}, "values": {"net_doping_per_cm3": [1e+18, 1e+19, 1e+20, 1e+21], "seebeck_coefficient_microvolt_per_K": {"300 K": [-257, -96, -24, null], "600 K": [-348, -166, -50, null], "900 K": [-405, -216, -80, null]}, "seebeck_coefficient_with_scattering_by_density_of_states_microvolt_per_K": {"300 K": [-210, -60, -1, null], "600 K": [-293, -114, -1, null], "900 K": [-343, -155, -10, null]}, "seebeck_coefficient_by_axis_microvolt_per_K": {"best conducting": {"300 K": [-257, -97, -27, null], "600 K": [-349, -168, -58, null], "900 K": [-409, -221, -94, null]}, "second": {"300 K": [-258, -96, -25, null], "600 K": [-348, -166, -53, null], "900 K": [-405, -217, -82, null]}, "third": {"300 K": [-257, -96, -21, null], "600 K": [-347, -164, -38, null], "900 K": [-400, -210, -59, null]}}, "conductivity_over_relaxation_time_1e18_per_ohm_m_s": {"300 K": [0.17, 1.6, 11, null], "600 K": [0.16, 1.5, 11, null], "900 K": [0.14, 1.4, 9.6, null]}, "conductivity_over_relaxation_time_by_axis_1e18_per_ohm_m_s": {"best conducting": {"300 K": [0.17, 1.6, 12, null], "600 K": [0.16, 1.5, 11, null], "900 K": [0.15, 1.4, 11, null]}, "second": {"300 K": [0.17, 1.6, 11, null], "600 K": [0.16, 1.5, 11, null], "900 K": [0.14, 1.4, 9.8, null]}, "third": {"300 K": [0.17, 1.5, 10, null], "600 K": [0.15, 1.4, 9.5, null], "900 K": [0.14, 1.3, 8.4, null]}}, "undoped_seebeck_coefficient_microvolt_per_K": {"900 K": -705}, "undoped_seebeck_coefficient_with_scattering_by_density_of_states_microvolt_per_K": {"900 K": -1040}, "undoped_seebeck_coefficient_by_axis_microvolt_per_K": {"best conducting": {"900 K": -715}, "second": {"900 K": -675}, "third": {"900 K": -727}}, "undoped_conductivity_over_relaxation_time_1e18_per_ohm_m_s": {"900 K": 4.1e-05}, "undoped_conductivity_over_relaxation_time_by_axis_1e18_per_ohm_m_s": {"best conducting": {"900 K": 4.2e-05}, "second": {"900 K": 4.2e-05}, "third": {"900 K": 3.9e-05}}, "undoped_carriers_of_each_sign_per_cm3": {"900 K": 240000000000000.0}, "fermi_level_above_the_conduction_band_bottom_eV": {"300 K": [-0.01, 0.1, 0.39, null], "600 K": [-0.08, 0.07, 0.38, null], "900 K": [-0.17, 0.03, 0.35, null]}, "conductivity_mass_in_electron_masses": {"300 K": [0.17, 0.18, 0.26, null], "600 K": [0.18, 0.19, 0.27, null], "900 K": [0.2, 0.21, 0.29, null]}, "seebeck_mass_in_electron_masses": {"300 K": [0.16, 0.16, 0.18, null], "600 K": [0.16, 0.16, 0.18, null], "900 K": [0.17, 0.17, 0.2, null]}, "highest_power_factor_over_relaxation_time_1e10_W_per_m_K2_s": {"300 K": 1.6, "600 K": 4.2, "900 K": 7.3}, "doping_at_that_power_factor_per_cm3": {"300 K": 5e+18, "600 K": 1e+19, "900 K": 3e+19}, "seebeck_coefficient_at_that_power_factor_microvolt_per_K": {"300 K": -137, "600 K": -140, "900 K": -143}, "gap_of_these_bands_eV": 1.87}, "ground_state": {"method": "r²SCAN", "program": "dft", "energy_above_hull_meV_per_atom": 1, "magnetic_order": "none"}, "notes_on_the_results": {"notes": ["The bands are r²SCAN's, corrected by a fit to HSE06's own levels at 34 k-points. Near the edges the fit misses a point that is left out of it by about 5 meV, on average.", "The bands have a gap of 1.87 eV, against a gap of 1.10 eV in r²SCAN with spin–orbit coupling.", "Within 0.3 eV of their bottom, the conduction bands have minima at Γ (one valley).", "The sums count the calculated bands' states within 1.2 eV of the band edges, with BoltzTraP2's limit on the Fermi function's argument (fd._FD_XMAX) set to 60. For the second set, our script finds the mean squared velocity at each energy in bins of 0.005 meV, on up to eight randomly shifted k-meshes.", "BoltzTraP2 interpolated the bands from 1,944 k-points that symmetry leaves distinct, and misses further points near the edges by about 1 meV. The crystal's lattice planes lie up to 11.9 Å apart, so each k-point near a band edge was put on a line of 16 across the zone, at right angles to those planes. As a check, the sums were repeated with lines of half as many, and with a Fourier series that is smoother from one line to the next, each time with other random shifts. That changes the given tables of Seebeck coefficients and conductivities by 1% or less, with a coefficient's size taken as at least 86 μV/K and at most 500.", "The undoped values hang on the gap, and the coefficient above all on the assumption that electrons and holes have the same relaxation time. At 900 K they hold only for a perfect crystal, since a real one's defects can outnumber so few carriers. At 300 and 600 K so few carriers cross the gap that they aren't given.", "A null Seebeck coefficient at one doping is where the Fermi level would lie over 0.5 eV beyond the gap, which wasn't calculated."]}, "run_times": {"this_property": ["r²SCAN+SOC single point with band energies, 12 runs (24 atoms, 24 k-points): from 59 s (bands at 25 k-points) to 3.5 min (bands at 33 k-points) on 16 vCPUs, summing to 28 min.", "Gaussian-process model of a hybrid's correction to the bands, 3 runs: 1 to 2 s each on 4 vCPUs (AMD EPYC), summing to 5 s.", "HSE06+SOC single point with band energies, 5 runs (24 atoms, 9 k-points, bands at 6 k-points, light settings): 5.8 to 8.3 min each on 32 vCPUs (Intel Xeon), summing to 37 min.", "r²SCAN+SOC single point with band energies, 36 runs (24 atoms, 24 k-points): from 2.0 min to 20 min (both of those: bands at 47 k-points) on 16 vCPUs (Intel Xeon), summing to 3.2 h.", "BoltzTraP2, band interpolation and Boltzmann transport, 3 runs (24 atoms, 32 bands): from 35 s (976 irreducible k-points) to 60 s (1,944 irreducible k-points) on 4 vCPUs, summing to 2.5 min.", "BoltzTraP2, band interpolation and search for valleys (24 atoms, 32 bands, 255 irreducible k-points): 6 s on 4 vCPUs (Intel Xeon).", "Together these used 78 vCPU-hours."]}}